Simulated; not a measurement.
{"formula": "LaPt", "space_group": "Cmcm", "property": "surface energy and work function", "of": {"face": "(1 1 0)", "termination": "Pt, with La at 1.03 Å beneath it as cut"}, "method": {"name": "r²SCAN on a slab", "program": "dft", "known_error": "In our r²SCAN tests, work functions were 0.2 eV too low on average and up to 0.7 (37 faces of 16 crystals), and five elements' mean surface energies within 21% of measurement; compounds' are untested."}, "notes": ["The surface stress is rough: in our test on one face of a metal, it went from 0.8 to 1.9 N/m with the mesh and the thickness.", "The cut breaks 22.3 La–Pt (3.06 to 3.23 Å), 14.8 La–La (3.96 to 3.99 Å) and 7.4 Pt–Pt (3.06 Å) bonds per nm², for the two new faces together.", "The slab is bare and stoichiometric. A learned potential (PET-OMat) chose its cut and starting positions, from which r²SCAN relaxed it. A reconstruction may have been missed, and no other thickness was tried.", "The values leave out spin–orbit coupling."], "values": {"surface_energy_J_per_m2": 1.07, "work_function_eV": 3.57, "tensile_surface_stress_averaged_over_directions_N_per_m": 0.8, "outer_atoms_move_out_from_slab_middle_A": {"Pt": -0.31}}, "structure": {"cell": {"a": 3.987, "b": 11.176, "c": 4.541}, "sites": [["La", "4c", 0, 0.1352, 0.25], ["Pt", "4c", 0, 0.4081, 0.25]], "relaxed_in": "r²SCAN", "starting_structure": "a calculated one from the Materials Project", "slab": {"atoms": 16, "thickness_A": 15.0, "surface_cell": {"a": 4.54, "b": 5.93, "gamma": 90.0}}}, "ground_state": {"method": "r²SCAN", "program": "dft", "energy_above_hull_meV_per_atom": 0, "magnetic_order": "none"}, "notes_on_the_results": {"notes": ["Another cut of this face gives 1.16 J/m²."]}, "run_times": {"this_property": ["The learned potential PET-OMat, first guess at the structure, which DFT may not use (4 atoms): 9 s on 4 vCPUs (AMD EPYC).", "The learned potential PET-OMat, screening and relaxations of candidate slabs, 3 runs (at most 112 atoms): from 23 s (1 face) to 1.9 min (13 faces) on 16 vCPUs, summing to 2.8 min.", "r²SCAN relaxation in a fixed cell, 6 runs (cell with vacuum): from 16 s (12 atoms, 80 k-points, 4 steps) to 92 s (24 atoms, 35 k-points, 4 steps) on 16 vCPUs, summing to 4.2 min.", "r²SCAN single point, 7 runs: from 15 s (8 atoms, 1,050 k-points) to 2.6 min (24 atoms, 70 k-points, cell with vacuum) on 16 vCPUs, summing to 5.6 min.", "r²SCAN single point, 3 runs (4 atoms): from 22 s (2,940 k-points) to 40 s (2,016 k-points) on 4 vCPUs (AMD EPYC), summing to 92 s.", "Together these used 3.5 vCPU-hours.", "These runs were for 6 cuts of its faces together."]}}